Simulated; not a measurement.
{"formula": "Sr4ZnRe2O12", "space_group": "R-3m", "property": "lattice thermal conductivity", "of": {"temperature_K": 300}, "method": {"name": "harmonic phonons by finite displacements in r²SCAN", "program": "Our DFT code for the forces and phonopy 4.13 for the interpolation, with our own scripts for the force constants and sums", "known_error": "In our tests of r²SCAN, 11 of 136 crystals with a measured structure had an imaginary mode, and in 7 crystals whose lowest mode was at 20i to 73i cm⁻¹, VASP's lay within 9 cm⁻¹ of it."}, "notes": ["The values leave out spin–orbit coupling.", "The remaining notes are on the crystal's structure and ground state.", "The gap of an oxide of Zn, Cd, In or tetravalent Sn in r²SCAN is often half the real one."], "caution": "Some of these results are doubtful; see the notes after them.", "values": {"conductivity_W_per_m_K": null}, "structure": {"cell": {"a": 5.545, "c": 26.838}, "sites": [["Sr", "6c", 0, 0, 0.1318], ["Sr", "6c", 0, 0, 0.2922], ["Zn", "3a", 0, 0, 0], ["Re", "6c", 0, 0, 0.4213], ["O", "18h", 0.1582, 0.8418, 0.6227], ["O", "18h", 0.1622, 0.8378, 0.4566]], "relaxed_in": "r²SCAN", "starting_structure": "a calculated one from the Materials Cloud three-dimensional crystals database, as copied in the data set Massive Atomic Diversity"}, "ground_state": {"method": "r²SCAN", "program": "our DFT code", "energy_above_hull_meV_per_atom": 7, "magnetic_order": "none"}, "notes_on_the_results": {"notes": ["No conductivity was calculated, since the Boltzmann equation needs every phonon to be real.", "There are imaginary modes at 4 of the 4 wavevectors that were calculated. The lowest calculated mode is 107i cm⁻¹ at Γ. It has 100% of its kinetic energy on O, and moves the atoms mostly perpendicular to c. O moves furthest. So the crystal would distort at 0 K, unless zero-point motion prevents it. Heat can make such a structure stable, which harmonic phonons can't show."]}, "run_times": {"this_property": ["Our DFT code, r²SCAN single point (19 atoms, 128 k-points): 15 s on 4 vCPUs (AMD EPYC).", "Our DFT code, r²SCAN single point, 60 runs: from 12 s (19 atoms, 128 k-points) to 38 s (38 atoms, 64 k-points) on 16 vCPUs (AMD EPYC), summing to 26 min.", "Our DFT code, r²SCAN DFPT permittivity and Born charges with their ground state (19 atoms, 64 k-points, further k-points of its own for the field's response): 16 s on 16 vCPUs (AMD EPYC).", "phonopy, phonon spectrum and thermal properties from given force constants (19 atoms): 6 s on 4 vCPUs (AMD EPYC).", "phonopy, phonon density of states from given force constants (19 atoms): 3 s on 4 vCPUs (AMD EPYC).", "Together these used 7.0 vCPU-hours."]}}